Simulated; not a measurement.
{"formula": "TiO2", "space_group": "P4_2/mnm", "property": "the elastic constants, and the bulk, shear and Young's moduli", "method": {"name": "small strains, starting from the crystal as relaxed in SCAN", "program": "VASP 6.6.1", "run_in": "SCAN", "as_run": ["VASP strained the relaxed crystal, in SCAN."], "in_general": "The cell is strained slightly along each independent direction, its atoms are relaxed, and the elastic constants are read from the stresses, in the ground state's own method and magnetic order. The moduli are Hill's means for a dense polycrystal at 0 K. They say how a perfect crystal gives at first, and nothing of when it yields or breaks. Our DFT code, VASP or ABINIT gives the forces and stresses, and our own scripts fit the constants to them. Outside our DFT code they also relax the atoms, and they correct VASP's stress for its cutoff."}, "notes": ["VASP strained the relaxed crystal, in SCAN."], "caution": "Some of these results are doubtful; see the notes after them.", "values": {"bulk_modulus_in_GPa": null, "shear_modulus_in_GPa": null, "Young's_modulus_in_GPa": null}, "structure": {"cell": {"a": 4.588, "c": 2.949}, "sites": [["Ti", "2a", 0, 0, 0], ["O", "4f", 0.3044, 0.3044, 0]], "relaxed_in": "SCAN", "starting_structure": "a measured one from the Crystallography Open Database"}, "notes_on_the_results": {"notes": ["Stiffness: no reliable result. Two cells with opposite strains lie on average 0.56 meV per atom lower than they would if their stress were linear in the strain, so the stresses give no reliable elastic constants. That happens where the atoms are about to shift off their places, and any strain of that kind tips them.", "A linear fit to the stresses all the same gives, in GPa, C₁₁ = 266, C₁₂ = 236, C₁₃ = 165, C₃₃ = 516, C₄₄ = 133, C₆₆ = 240 (atoms relaxed under strains of about 1%, x along a and y in the plane of a and b). Hill's mean of those gives a bulk modulus of 238 GPa and a shear modulus of 93.5 GPa. These numbers may be far off, and don't count as results."]}, "run_times": {"this_calculation": ["The learned potential PET-OMat, finite-difference Hessian to precondition DFT's relaxation, 5 runs (6 atoms): 10 to 11 s each on 4 vCPUs (AMD EPYC), summing to 51 s.", "VASP, SCAN relaxation in a fixed cell for the elastic constants, 2 runs (6 atoms, 300 k-points): 2.3 min (5 steps) and 8.4 min (8 steps) on 16 vCPUs.", "VASP, SCAN relaxation in a fixed cell for the elastic constants, 3 runs (6 atoms, 300 k-points): from 90 s (2 steps) to 4.2 min (4 steps) on 4 vCPUs (AMD EPYC), summing to 9.1 min.", "Together these used 3.5 vCPU-hours."]}}